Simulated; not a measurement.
{"series": "Core levels of the products of the adsorption of Mo(NMe2)4 on the metals, nitrides and oxides that meet in selective deposition", "what_changes": "the surface", "about": "These values are gathered from the members' own records, and the series may have further members that aren't given here. A pair of members is compared in the methods that have both. The methods disagree on it if two put it in opposite orders, each by more than any stated margin, and it's otherwise too close to tell if one is within that margin. Signs are counted likewise. A percentage is null where the mean size is within the margin. Agreement between methods doesn't show that they're right.", "quantities": [{"quantity": "Mo 3d5/2 binding energy from the Fermi level, in eV", "methods_and_checks": ["Plane-wave PAW DFT in VASP 6.6.1, as the difference of total energies with and without a core hole, corrected on a surface for the hole's periodic images. Each functional takes the same structure, which r²SCAN+rVV10 in our DFT code relaxed, mostly from a learned potential's proposal. Each element's binding energies are tied to one measured line, so the functionals' agreement on their size shows little, and it's their changes between members that test them. The runs have a frozen core, and on our test molecules r²SCAN's 2p shifts of Al, Si, P and S were on average 6 to 7% larger than all-electron PySCF's, by up to 0.6 eV, and some metals' were off by as large a share or more. A small shift whose initial- and final-state parts nearly cancel can be off by a larger one. A member with unlike atoms of an element gives the sort that its note names. Unless the quantity names an element, that atom can be of another element from one member to the next, as the one that binds comes first. Outside metals each face has its own zero, its vacuum level, so a change of binding energy between faces includes that of their potentials, and spectra wouldn't show it as it stands. Members can differ in their site and coverage, and their own records have the known errors."], "members": [{"member": "bare W(110)", "note": "3d5/2 of Mo in C8H22MoN4, bonded to H and 4 N, and to 2 W of the surface; its sort is unchecked against measurements", "r²SCAN": 228.08, "RPBE": 228.05, "PBEsol": 228.04}, {"member": "TiN(111), with a full layer of O in the places of the next N, and H on one O in three", "note": "3d5/2 of Mo in C8H27MoN4, bonded to 4 N, and to O of the surface; its sort is unchecked against measurements", "r²SCAN": 227.7, "RPBE": 227.7, "PBEsol": 227.76}], "agreement": {"margin": 0.1, "all methods": {"on_each_member's_sign": {"agree": 2, "disagree": 0}, "on_each_pair's_order": {"agree": 1, "disagree": 0}}, "RPBE against r²SCAN": {"on_each_member's_sign": {"agree": 2, "disagree": 0}, "on_each_pair's_order": {"agree": 1, "disagree": 0}, "mean_difference": -0.015, "mean_absolute_difference_as_percent_of_the_mean_size": 0.0, "mean_absolute_difference_in_changes_between_members_as_percent_of_their_mean_size": 7.9}, "PBEsol against r²SCAN": {"on_each_member's_sign": {"agree": 2, "disagree": 0}, "on_each_pair's_order": {"agree": 1, "disagree": 0}, "mean_difference": 0.01, "mean_absolute_difference_as_percent_of_the_mean_size": 0.0, "mean_absolute_difference_in_changes_between_members_as_percent_of_their_mean_size": 26.3}}}, {"quantity": "shift from free Mo(NMe2)4's Mo bonded to 4 N, in eV", "methods_and_checks": ["Plane-wave PAW DFT in VASP 6.6.1, as the difference of total energies with and without a core hole, corrected on a surface for the hole's periodic images. Each functional takes the same structure, which r²SCAN+rVV10 in our DFT code relaxed, mostly from a learned potential's proposal. Each element's binding energies are tied to one measured line, so the functionals' agreement on their size shows little, and it's their changes between members that test them. The runs have a frozen core, and on our test molecules r²SCAN's 2p shifts of Al, Si, P and S were on average 6 to 7% larger than all-electron PySCF's, by up to 0.6 eV, and some metals' were off by as large a share or more. A small shift whose initial- and final-state parts nearly cancel can be off by a larger one. A member with unlike atoms of an element gives the sort that its note names. Unless the quantity names an element, that atom can be of another element from one member to the next, as the one that binds comes first. Outside metals each face has its own zero, its vacuum level, so a change of binding energy between faces includes that of their potentials, and spectra wouldn't show it as it stands. Members can differ in their site and coverage, and their own records have the known errors."], "members": [{"member": "bare W(110)", "note": "3d5/2 of Mo in C8H22MoN4, bonded to H and 4 N, and to 2 W of the surface; counted from free Mo(NMe2)4's Mo bonded to 4 N; its sort is unchecked against measurements", "r²SCAN": -0.5, "RPBE": -0.59, "PBEsol": -0.32}, {"member": "TiN(111), with a full layer of O in the places of the next N, and H on one O in three", "note": "3d5/2 of Mo in C8H27MoN4, bonded to 4 N, and to O of the surface; counted from free Mo(NMe2)4's Mo bonded to 4 N; its sort is unchecked against measurements", "r²SCAN": -2.31, "RPBE": -2.27, "PBEsol": -1.96}, {"member": "amorphous SiO₂ with 4.1 OH per nm²", "note": "3d5/2 of Mo in C8H25MoN4, bonded to 4 N, and to 2 O of the surface; counted from free Mo(NMe2)4's Mo bonded to 4 N; its sort is unchecked against measurements", "r²SCAN": 0.34, "HSE06": 0.35, "PBEsol": 0.27}], "agreement": {"margin": 0.1, "all methods": {"on_each_member's_sign": {"agree": 3, "disagree": 0}, "on_each_pair's_order": {"agree": 3, "disagree": 0}}, "PBEsol against r²SCAN": {"on_each_member's_sign": {"agree": 3, "disagree": 0}, "on_each_pair's_order": {"agree": 3, "disagree": 0}, "mean_difference": 0.153, "mean_absolute_difference_as_percent_of_the_mean_size": 19.0, "mean_absolute_difference_in_changes_between_members_as_percent_of_their_mean_size": 15.8}, "RPBE against r²SCAN": {"on_each_member's_sign": {"agree": 2, "disagree": 0}, "on_each_pair's_order": {"agree": 1, "disagree": 0}, "mean_difference": -0.025, "mean_absolute_difference_as_percent_of_the_mean_size": 4.6, "mean_absolute_difference_in_changes_between_members_as_percent_of_their_mean_size": 7.2}}}, {"quantity": "N 1s binding energy from the Fermi level, in eV", "methods_and_checks": ["Plane-wave PAW DFT in VASP 6.6.1, as the difference of total energies with and without a core hole, corrected on a surface for the hole's periodic images. Each functional takes the same structure, which r²SCAN+rVV10 in our DFT code relaxed, mostly from a learned potential's proposal. Each element's binding energies are tied to one measured line, so the functionals' agreement on their size shows little, and it's their changes between members that test them. The runs have a frozen core, and on our test molecules r²SCAN's 2p shifts of Al, Si, P and S were on average 6 to 7% larger than all-electron PySCF's, by up to 0.6 eV, and some metals' were off by as large a share or more. A small shift whose initial- and final-state parts nearly cancel can be off by a larger one. A member with unlike atoms of an element gives the sort that its note names. Unless the quantity names an element, that atom can be of another element from one member to the next, as the one that binds comes first. Outside metals each face has its own zero, its vacuum level, so a change of binding energy between faces includes that of their potentials, and spectra wouldn't show it as it stands. Members can differ in their site and coverage, and their own records have the known errors."], "members": [{"member": "bare W(110)", "note": "1s of N in C8H22MoN4, bonded to 2 C and Mo, and to W of the surface; the mean of 2 at 397.93 and 1 at 398.63 in r²SCAN; its sort is unchecked against measurements", "r²SCAN": 398.17, "RPBE": 398.24, "PBEsol": 398.45}, {"member": "TiN(111), with a full layer of O in the places of the next N, and H on one O in three", "note": "1s of N in C8H27MoN4, bonded to H, 2 C and Mo; its own record has a doubt; its sort is unchecked against measurements. With a hole in every cell the work function is under 2 eV, so the species probably draws too many electrons.", "r²SCAN": 400.35, "RPBE": 400.39, "PBEsol": 400.43}], "agreement": {"margin": 0.1, "all methods": {"on_each_member's_sign": {"agree": 2, "disagree": 0}, "on_each_pair's_order": {"agree": 1, "disagree": 0}}, "RPBE against r²SCAN": {"on_each_member's_sign": {"agree": 2, "disagree": 0}, "on_each_pair's_order": {"agree": 1, "disagree": 0}, "mean_difference": 0.055, "mean_absolute_difference_as_percent_of_the_mean_size": 0.0, "mean_absolute_difference_in_changes_between_members_as_percent_of_their_mean_size": 1.4}, "PBEsol against r²SCAN": {"on_each_member's_sign": {"agree": 2, "disagree": 0}, "on_each_pair's_order": {"agree": 1, "disagree": 0}, "mean_difference": 0.18, "mean_absolute_difference_as_percent_of_the_mean_size": 0.0, "mean_absolute_difference_in_changes_between_members_as_percent_of_their_mean_size": 9.2}}}, {"quantity": "shift from free Mo(NMe2)4's N bonded to 2 C and Mo, in eV", "methods_and_checks": ["Plane-wave PAW DFT in VASP 6.6.1, as the difference of total energies with and without a core hole, corrected on a surface for the hole's periodic images. Each functional takes the same structure, which r²SCAN+rVV10 in our DFT code relaxed, mostly from a learned potential's proposal. Each element's binding energies are tied to one measured line, so the functionals' agreement on their size shows little, and it's their changes between members that test them. The runs have a frozen core, and on our test molecules r²SCAN's 2p shifts of Al, Si, P and S were on average 6 to 7% larger than all-electron PySCF's, by up to 0.6 eV, and some metals' were off by as large a share or more. A small shift whose initial- and final-state parts nearly cancel can be off by a larger one. A member with unlike atoms of an element gives the sort that its note names. Unless the quantity names an element, that atom can be of another element from one member to the next, as the one that binds comes first. Outside metals each face has its own zero, its vacuum level, so a change of binding energy between faces includes that of their potentials, and spectra wouldn't show it as it stands. Members can differ in their site and coverage, and their own records have the known errors."], "members": [{"member": "bare W(110)", "note": "1s of N in C8H22MoN4, bonded to 2 C and Mo, and to W of the surface; the mean of 2 at -0.22 and 1 at 0.48 in r²SCAN; counted from free Mo(NMe2)4's N bonded to 2 C and Mo; its sort is unchecked against measurements", "r²SCAN": 0.02, "RPBE": -0.11, "PBEsol": 0.1}, {"member": "TiN(111), with a full layer of O in the places of the next N, and H on one O in three", "note": "1s of N in C8H27MoN4, bonded to H, 2 C and Mo; counted from free Mo(NMe2)4's N bonded to 2 C and Mo; its own record has a doubt; its sort is unchecked against measurements. With a hole in every cell the work function is under 2 eV, so the species probably draws too many electrons.", "r²SCAN": 0.76, "RPBE": 0.71, "PBEsol": 0.73}, {"member": "amorphous SiO₂ with 4.1 OH per nm²", "note": "1s of N in C8H25MoN4, bonded to H, 2 C and Mo; counted from free Mo(NMe2)4's N bonded to 2 C and Mo; its sort is unchecked against measurements", "r²SCAN": 1.84, "HSE06": 1.85, "PBEsol": 1.68}], "agreement": {"margin": 0.1, "all methods": {"on_each_member's_sign": {"agree": 2, "disagree": 0, "too_close_to_tell": 1}, "on_each_pair's_order": {"agree": 3, "disagree": 0}}, "PBEsol against r²SCAN": {"on_each_member's_sign": {"agree": 2, "disagree": 0, "too_close_to_tell": 1}, "on_each_pair's_order": {"agree": 3, "disagree": 0}, "mean_difference": -0.0367, "mean_absolute_difference_as_percent_of_the_mean_size": 10.3, "mean_absolute_difference_in_changes_between_members_as_percent_of_their_mean_size": 13.2}, "RPBE against r²SCAN": {"on_each_member's_sign": {"agree": 1, "disagree": 0, "too_close_to_tell": 1}, "on_each_pair's_order": {"agree": 1, "disagree": 0}, "mean_difference": -0.09, "mean_absolute_difference_as_percent_of_the_mean_size": 23.1, "mean_absolute_difference_in_changes_between_members_as_percent_of_their_mean_size": 10.8}}}, {"quantity": "C 1s binding energy from the Fermi level, in eV", "methods_and_checks": ["Plane-wave PAW DFT in VASP 6.6.1, as the difference of total energies with and without a core hole, corrected on a surface for the hole's periodic images. Each functional takes the same structure, which r²SCAN+rVV10 in our DFT code relaxed, mostly from a learned potential's proposal. Each element's binding energies are tied to one measured line, so the functionals' agreement on their size shows little, and it's their changes between members that test them. The runs have a frozen core, and on our test molecules r²SCAN's 2p shifts of Al, Si, P and S were on average 6 to 7% larger than all-electron PySCF's, by up to 0.6 eV, and some metals' were off by as large a share or more. A small shift whose initial- and final-state parts nearly cancel can be off by a larger one. A member with unlike atoms of an element gives the sort that its note names. Unless the quantity names an element, that atom can be of another element from one member to the next, as the one that binds comes first. Outside metals each face has its own zero, its vacuum level, so a change of binding energy between faces includes that of their potentials, and spectra wouldn't show it as it stands. Members can differ in their site and coverage, and their own records have the known errors."], "members": [{"member": "bare W(110)", "note": "1s of C in C8H22MoN4, bonded to 2 H and N, and to 3 W of the surface; its sort is unchecked against measurements", "r²SCAN": 285.08, "RPBE": 285.12, "PBEsol": 285.22}, {"member": "TiN(111), with a full layer of O in the places of the next N, and H on one O in three", "note": "1s of C in C8H27MoN4, bonded to 3 H and N; its own record has a doubt; its sort is unchecked against measurements. With a hole in every cell the work function is under 2 eV, so the species probably draws too many electrons.", "r²SCAN": 286.34, "RPBE": 286.33, "PBEsol": 286.3}], "agreement": {"margin": 0.1, "all methods": {"on_each_member's_sign": {"agree": 2, "disagree": 0}, "on_each_pair's_order": {"agree": 1, "disagree": 0}}, "RPBE against r²SCAN": {"on_each_member's_sign": {"agree": 2, "disagree": 0}, "on_each_pair's_order": {"agree": 1, "disagree": 0}, "mean_difference": 0.015, "mean_absolute_difference_as_percent_of_the_mean_size": 0.0, "mean_absolute_difference_in_changes_between_members_as_percent_of_their_mean_size": 4.0}, "PBEsol against r²SCAN": {"on_each_member's_sign": {"agree": 2, "disagree": 0}, "on_each_pair's_order": {"agree": 1, "disagree": 0}, "mean_difference": 0.05, "mean_absolute_difference_as_percent_of_the_mean_size": 0.0, "mean_absolute_difference_in_changes_between_members_as_percent_of_their_mean_size": 14.3}}}, {"quantity": "shift from free Mo(NMe2)4's C bonded to 3 H and N, in eV", "methods_and_checks": ["Plane-wave PAW DFT in VASP 6.6.1, as the difference of total energies with and without a core hole, corrected on a surface for the hole's periodic images. Each functional takes the same structure, which r²SCAN+rVV10 in our DFT code relaxed, mostly from a learned potential's proposal. Each element's binding energies are tied to one measured line, so the functionals' agreement on their size shows little, and it's their changes between members that test them. The runs have a frozen core, and on our test molecules r²SCAN's 2p shifts of Al, Si, P and S were on average 6 to 7% larger than all-electron PySCF's, by up to 0.6 eV, and some metals' were off by as large a share or more. A small shift whose initial- and final-state parts nearly cancel can be off by a larger one. A member with unlike atoms of an element gives the sort that its note names. Unless the quantity names an element, that atom can be of another element from one member to the next, as the one that binds comes first. Outside metals each face has its own zero, its vacuum level, so a change of binding energy between faces includes that of their potentials, and spectra wouldn't show it as it stands. Members can differ in their site and coverage, and their own records have the known errors."], "members": [{"member": "bare W(110)", "note": "1s of C in C8H22MoN4, bonded to 2 H and N, and to 3 W of the surface; counted from free Mo(NMe2)4's C bonded to 3 H and N; its sort is unchecked against measurements", "r²SCAN": -0.58, "RPBE": -0.68, "PBEsol": -0.41}, {"member": "TiN(111), with a full layer of O in the places of the next N, and H on one O in three", "note": "1s of C in C8H27MoN4, bonded to 3 H and N; counted from free Mo(NMe2)4's C bonded to 3 H and N; its own record has a doubt; its sort is unchecked against measurements. With a hole in every cell the work function is under 2 eV, so the species probably draws too many electrons.", "r²SCAN": -0.75, "RPBE": -0.81, "PBEsol": -0.68}, {"member": "amorphous SiO₂ with 4.1 OH per nm²", "note": "1s of C in C8H25MoN4, bonded to 3 H and N; counted from free Mo(NMe2)4's C bonded to 3 H and N; its sort is unchecked against measurements", "r²SCAN": -0.25, "HSE06": -0.3, "PBEsol": -0.26}], "agreement": {"margin": 0.1, "all methods": {"on_each_member's_sign": {"agree": 3, "disagree": 0}, "on_each_pair's_order": {"agree": 3, "disagree": 0}}, "PBEsol against r²SCAN": {"on_each_member's_sign": {"agree": 3, "disagree": 0}, "on_each_pair's_order": {"agree": 3, "disagree": 0}, "mean_difference": 0.0767, "mean_absolute_difference_as_percent_of_the_mean_size": 15.8, "mean_absolute_difference_in_changes_between_members_as_percent_of_their_mean_size": 36.0}, "RPBE against r²SCAN": {"on_each_member's_sign": {"agree": 2, "disagree": 0}, "on_each_pair's_order": {"agree": 1, "disagree": 0}, "mean_difference": -0.08, "mean_absolute_difference_as_percent_of_the_mean_size": 12.0, "mean_absolute_difference_in_changes_between_members_as_percent_of_their_mean_size": 23.5}}}, {"quantity": "shift from the substrate's own line, of a surface atom that the species has changed, in eV", "methods_and_checks": ["Plane-wave PAW DFT in VASP 6.6.1, as the difference of total energies with and without a core hole, corrected on a surface for the hole's periodic images. Each functional takes the same structure, which r²SCAN+rVV10 in our DFT code relaxed, mostly from a learned potential's proposal. Each element's binding energies are tied to one measured line, so the functionals' agreement on their size shows little, and it's their changes between members that test them. The runs have a frozen core, and on our test molecules r²SCAN's 2p shifts of Al, Si, P and S were on average 6 to 7% larger than all-electron PySCF's, by up to 0.6 eV, and some metals' were off by as large a share or more. A small shift whose initial- and final-state parts nearly cancel can be off by a larger one. A member with unlike atoms of an element gives the sort that its note names. Unless the quantity names an element, that atom can be of another element from one member to the next, as the one that binds comes first. Outside metals each face has its own zero, its vacuum level, so a change of binding energy between faces includes that of their potentials, and spectra wouldn't show it as it stands. Members can differ in their site and coverage, and their own records have the known errors."], "members": [{"member": "bare W(110)", "note": "4f7/2 of surface W bonded to H and 10 W, and to N and C of the species; its sort is unchecked against measurements", "r²SCAN": 0.3, "RPBE": 0.27, "PBEsol": 0.26}, {"member": "amorphous SiO₂ with 4.1 OH per nm²", "note": "1s of surface O bonded to Si, and to Mo of the species; its sort is unchecked against measurements", "r²SCAN": -2.21, "HSE06": -2.19, "PBEsol": -2.07}], "agreement": {"margin": 0.1, "all methods": {"on_each_member's_sign": {"agree": 2, "disagree": 0}, "on_each_pair's_order": {"agree": 1, "disagree": 0}}, "PBEsol against r²SCAN": {"on_each_member's_sign": {"agree": 2, "disagree": 0}, "on_each_pair's_order": {"agree": 1, "disagree": 0}, "mean_difference": 0.05, "mean_absolute_difference_as_percent_of_the_mean_size": 7.2, "mean_absolute_difference_in_changes_between_members_as_percent_of_their_mean_size": 7.2}}}]}